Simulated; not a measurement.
{"step": "CH3CH2CH2* → CH3CHCH2* + H*", "face": "Ti₅Si₃(0001)", "about": "Part of a network of reactions for the thermal atomic layer deposition of Ti5Si3 on itself. The slab was cut from the crystal at rev-vdW-DF2's lattice (a = 7.444, c = 5.105 Å), and is 7.7 Å thick, with its lowest 53% of atoms held and Si and Ti outermost. In rev-vdW-DF2 it had the lowest surface energy of 13 endings of 3 low-index faces that aren't polar, each in its smallest cell, at chemical potentials midway between those of the film's equilibria with its two neighbouring solids. It's a magnet in rev-vdW-DF2, with up to 0.3 μB on an atom, and the learned potentials that proposed its structures take no spin. In rev-vdW-DF2's tests of this slab with Cl, CO and an adatom, a finer k-mesh than the energies' moved an energy of adsorption by up to 0.005 eV (0.2%), and more held layers by 0.08 eV (3.8%), where the percentages are of those energies' mean size. The moments lie in the slab's held underside, and the calculated crystal has none. They vary by a few μB a cell with the method and the k-mesh, at little cost in energy. r²SCAN+rVV10 would make the clean slab a stronger magnet, and 10 meV an atom lower than without spin, but that state isn't used.", "method": "Plane-wave PAW DFT in our DFT code. rev-vdW-DF2 made the structures and vibrations, from starts that learned potentials proposed, and r²SCAN+rVV10, optB88-vdW and RPBE are single points on those structures. optB88-vdW is close kin to rev-vdW-DF2, so their agreement shows little, and RPBE has no dispersion, so it binds large fragments too weakly. A star marks what is adsorbed. Each fragment is alone in its cell on a clean face, where a film that grows is crowded and rough. Energies are electronic, with no zero-point energy unless they say so. The slab is Ti54Si36, with its lowest 48 atoms held, in a cell of 1.44 nm² by 25 Å, with a dipole correction. Its k-mesh is 2×2 shifted for structures and 3×3 shifted for energies, which are extrapolated from a Gaussian smearing of 0.2 eV. Each energy had a search for lower electronic states. rev-vdW-DF2's also tested for a magnet, and the other methods have spin only where it found one. Wavenumbers are with the slab held still, so by the reduced mass the stretch of a bond to one of its atoms is too low, by up to about half where that atom is much the lighter. Reactants and products are each at their lowest found, and apart, from runs that aren't among those timed here. Atoms count as bonded within 1.22 times the sum of their covalent radii plus 0.1 Å, and hollows of different stacking aren't told apart.", "search": "The learned potential PET-MAD began 18 scans and 40 guesses with the bonds half made, and refined the lowest, which it also tried at 24 other places. Another learned potential climbed from 32 copies of the lowest tops. DFT tried 4 of the lowest paths, and a lower one may exist. Moves between sites and conformers are taken to be faster than the step. One calculator jumped between all these structures, which is the likely cause of any warning on its trajectory's energy.", "known_errors": ["Against 15 barriers of small molecules on Ru, Rh, Ir and NiAl, derived from measurements (three are those of functionals that match molecular beams, one of them RPBE), the mean absolute error was 0.41 eV (46% of the mean size) in rev-vdW-DF2, 0.50 (55%) in r²SCAN+rVV10, 0.35 (39%) in optB88-vdW and 0.16 (18%) in RPBE. On average rev-vdW-DF2 put the 7 from the gas 0.56 eV (77%) too low, the 5 splittings on the surface 0.29 eV (31%) too low and the 3 recombinations 0.28 eV (22%) too high. In rev-vdW-DF2, 29 differences between them of over 0.2 eV (0.87 on average) were 58% off, and 86% had the right sign. So rev-vdW-DF2 missed our pass mark (0.2 eV and 25%, with differences under 50% off and 85% right in sign). RPBE met it. Trends between faces are barely tested. No measured case had a halogen, a precursor or a large ligand, or was on Mo or a silicide.", "A random 162 steps were searched again on PET-MAD alone, about three times as hard and from another seed. In rev-vdW-DF2 its top was over 0.1 eV lower (about 14% of a typical barrier) in 24, and that much higher in 11. Only 10 of the lower ones were converged saddles that lead to the products, and those were at most 0.5 eV lower.", "As a test of the program alone, VASP made r²SCAN+rVV10 single points on the same structures for 1099 steps of smaller fragments without spin. Its barriers differed from our DFT code's by a mean 0.004 eV (0.6% of their mean size), and by at most 0.03."], "outcome": "The top is a saddle that was converged on DFT's forces, with a negative curvature along its mode. DFT relaxations from its two sides gave the structures before and after it. Those could stop at 0.05 eV/Å, so either may be a shelf and no true minimum.", "top_above_the_reactants_eV": {"rev-vdW-DF2": 0.86, "r²SCAN+rVV10": 0.91, "optB88-vdW": 0.9, "RPBE": 0.95, "range": "0.09 eV, 10% of their mean size (0.05 eV without RPBE)"}, "reaction_energy_eV": {"rev-vdW-DF2": -0.68, "r²SCAN+rVV10": -0.73, "optB88-vdW": -0.68, "RPBE": -0.56, "range": "0.17 eV, 26% of their mean size (0.05 eV without RPBE)", "signs": "agree"}, "rates": {"about": "By transition-state theory, at kT/h over the highest in free energy of the top and the two sides, with no tunnelling, diffusion or count of equivalent paths. Where two fragments meet, a constant is per site, and is to be multiplied by both coverages. The adsorbate's atoms vibrate harmonically on a rigid slab, with imaginary modes and those under 50 cm⁻¹ raised to that, which understates the entropy of what is loosely bound.", "°C": [200, 300, 400], "forward": {"rev-vdW-DF2_zero_point_change_to_the_top_eV": -0.18, "rev-vdW-DF2_prefactor_over_the_top_at_300_°C_per_s": "4.4e+12", "log10_rate_constant_per_s": {"rev-vdW-DF2": [5.4, 6.7, 7.6], "r²SCAN+rVV10": [4.9, 6.3, 7.3], "optB88-vdW": [4.9, 6.3, 7.3], "RPBE": [4.4, 5.9, 7.0], "range": [1.0, 0.8, 0.6], "range_without_RPBE": [0.5, 0.4, 0.3]}}, "backward": {"rev-vdW-DF2_zero_point_change_to_the_top_eV": -0.03, "rev-vdW-DF2_prefactor_over_the_top_at_300_°C_per_s": "5.6e+12", "log10_rate_constant_per_s": {"rev-vdW-DF2": [-3.4, -0.5, 1.5], "r²SCAN+rVV10": [-4.4, -1.4, 0.7], "optB88-vdW": [-3.8, -0.9, 1.2], "RPBE": [-3.0, -0.2, 1.7], "range": [1.4, 1.2, 1.0], "range_without_RPBE": [1.0, 0.9, 0.8]}}}, "in_rev-vdW-DF2": {"apart": {"CH3CH2CH2*": "C to 3 Ti; H to 1 Ti (×3); C to 1 Ti", "CH3CHCH2*": "C to 3 Ti; H to 1 Ti (×2); C to 1 Ti", "H*": "H to 3 Ti"}, "along_the_path": {"before": {"eV_against_the_top_on_the_structures_mesh": -0.86, "parting_C4–H5_Å": 1.14, "bonded": "C to 3 Ti; H to 1 Ti (×3); C to 1 Ti"}, "top": {"eV_against_the_top_on_the_structures_mesh": 0.0, "parting_C4–H5_Å": 1.77, "bonded": "C to 3 Ti; H to 1 Ti (×2); C to 1 Ti; H to 1 Si and 1 Ti"}, "after": {"eV_against_the_top_on_the_structures_mesh": -0.32, "parting_C4–H5_Å": 2.65, "bonded": "C to 3 Ti; H to 1 Ti (×2); C to 1 Ti; H to 1 Si and 2 Ti"}}, "at_the_top": {"bonds_to_the_slab_Å": {"C1–Ti(s)": [2.33, 2.38, 2.42], "H2–Ti(s)": [2.11], "H3–Ti(s)": [2.12], "C4–Ti(s)": [2.22], "H5–Si(s)": [1.7], "H5–Ti(s)": [1.82]}, "own_bonds_Å": {"C1–C4": 1.49, "C4–C7": 1.51}, "bader_charge_e": -1.17, "bader_charges_e": {"C1": -0.51, "C4": -0.21, "C7": 0.04}, "work_function_eV": {"clean": 4.54, "with_it": 4.27}, "d_band_centre_of_the_bonded_atoms_when_clean_eV": 0.95, "moment_of_the_cell_μB": {"clean": 2.07, "with_it": 3.3}, "largest_move_of_a_slab_atom_Å": 0.19, "wavenumbers_cm-1": "368i 104 127 221 261 283 327 479 491 683 716 769 866 993 1013 1080 1114 1170 1277 1302 1358 1429 1440 1478 2612 2657 2910 2932 2963 2996", "structure_Å": "C1 0.00 0.00 1.44; H2 0.93 0.52 1.81; H3 -0.85 0.66 1.79; C4 -0.14 -1.33 2.11; H5 -1.44 -1.94 1.08; H6 0.83 -1.82 2.32; C7 -1.12 -1.48 3.26; H8 -1.27 -2.54 3.50; H9 -2.10 -1.04 3.01; H10 -0.75 -0.98 4.17; Ti(s) -0.03 -1.79 -0.05; Ti(s) -1.53 0.90 -0.21; Ti(s) 1.52 0.85 -0.20; Si(s) -2.55 -1.50 -0.12"}}, "doubts": ["Some of these results are doubtful; see the notes after them."], "notes_on_the_results": {"doubts": ["CH3CH2CH2* has no spin in r²SCAN+rVV10, which would make the slab a stronger magnet. Its energy includes rev-vdW-DF2's change with spin less the clean slab's, of -0.04 eV.", "CH3CH2CH2* had the program's warning on its electronic state: unconfirmed state.", "CH3CHCH2* has no spin in r²SCAN+rVV10, which would make the slab a stronger magnet. Its energy includes rev-vdW-DF2's change with spin less the clean slab's, of -0.03 eV.", "CH3CHCH2* had the program's warning on its electronic state: unconfirmed state.", "H* has no spin in r²SCAN+rVV10, which would make the slab a stronger magnet. Its energy includes rev-vdW-DF2's change with spin less the clean slab's, of -0.03 eV.", "H* had the program's warning on its electronic state: changed order, unconfirmed state.", "The top has no spin in r²SCAN+rVV10, which would make the slab a stronger magnet. Its energy includes rev-vdW-DF2's change with spin less the clean slab's, of -0.03 eV.", "The top had the program's warning on its electronic state: changed order, unconfirmed state."]}, "run_times": ["a search for a fragment's poses with the learned potential PET-MAD (100 atoms): 882 s on 16 vCPUs (AMD EPYC).", "a search for a step's saddles with the learned potential PET-MAD (100 atoms): 1,800 s on 16 vCPUs (AMD EPYC).", "rev-vdW-DF2 search for a saddle and its ends in our DFT code, with the learned potential PET-MAD choosing the steps, 2 runs (100 atoms): 1,597 to 2,066 s each on 16 vCPUs (AMD EPYC, Intel Xeon).", "rev-vdW-DF2 relaxation of a slab in our DFT code (90 atoms): 360 s on 16 vCPUs (AMD EPYC).", "rev-vdW-DF2 single point on a slab in our DFT code, with a search for lower electronic states, 5 runs (90 to 100 atoms): 38 to 9,352 s each on 16 vCPUs (AMD EPYC, Intel Xeon).", "r²SCAN+rVV10 single point on a slab in our DFT code, with a search for lower electronic states, 2 runs (90 to 100 atoms): 334 to 391 s each on 16 vCPUs (Intel Xeon).", "optB88-vdW single point on a slab in our DFT code, with a search for lower electronic states, 2 runs (90 to 100 atoms): 589 to 889 s each on 16 vCPUs (AMD EPYC).", "RPBE single point on a slab in our DFT code, with a search for lower electronic states, 2 runs (90 to 100 atoms): 889 to 1,175 s each on 16 vCPUs (AMD EPYC, Intel Xeon).", "searches for saddles and their ends with a learned potential, and not DFT (100 atoms): 26 s on one shared H100.", "rev-vdW-DF2 force constants of an adsorbate by finite differences in our DFT code, 2 runs (100 atoms): 2,093 to 2,158 s each on 16 vCPUs (Intel Xeon)."]}